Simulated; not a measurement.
{"material": "amorphous SiO₂/largely crystalline HfO₂ with an oxide layer of 75% Ga and 25% Te", "family": "dipole layers between amorphous silica and largely crystalline hafnia", "design": {"dopant": "Te", "codopant": "Ga", "share": 75}, "added_cations_1e14_per_cm2": {"Ga": 5.44, "Te": 1.81}, "method": "Learned potentials made this structure. NEP89 quenched the two films, and PET-MAD relaxed them, and then, with every mass set to 25 u, melted the middle of the stack at 5000 K, held it at 3200 K for 4.5 ps, cooled it to 1400 K in 9 ps and then to 100 K, and relaxed it. r²SCAN at 500 eV (PAW, Γ point, dipole correction) then relaxed it for up to 12 steps, towards 0.12 eV/Å. Atoms tagged 0 stayed where the potentials put them, and those tagged 2 moved as one body. The undoped stacks' and crystalline oxides' values were calculated beforehand in the DFT code, with the same PAW files. A threshold shift is the vacuum step of a blank, which is the same stack with a layer of HfO₂, less this stack's.", "check_against_measurements": "This method missed its check: for six elements, differences between mean shifts were 0.32 V off, where 0.25 was allowed and predicting no change gives 0.44. That supports a large change's direction, and not its size. The other quantities are unchecked. No measured shift was compared for Ga. No measured shift was compared for Te.", "limits": "There is no silicon channel, gate metal or fixed charge, and the layer was put at the interface by hand. The potentials have no explicit long-range electrostatics. PET-MAD's energies favour large dipoles more than r²SCAN's do, so it probably exaggerates differences between layers. The slab's free faces can set its gap. The melt's height is fixed by an assumed volume for each oxide, which the added thickness mostly repeats.", "note": "This is one small glass. Its step scatters from glass to glass by 0.6 to 1.2 V, depending on the layer, so only the mean of many is a prediction. A state's shares are as the DFT code divides it among the atoms, and another division would give other shares.", "zero_of_the_shifts": "The blank only adds HfO₂ to HfO₂, which should shift nothing, yet its vacuum step lies 0.26 ± 0.05 V from that of the stack with no layer, for an unknown cause. So the zero of these shifts is unsure by about that much, and those from the blank were mostly more negative than the measured ones. This layer's mean shift is negative from the blank and positive from the stack with no layer, so the calculation doesn't show which way it moves a threshold.", "threshold_shift_of_all_cells_V": {"mean": -0.071, "standard_error": 0.067, "cells": 128, "mean_from_the_stack_with_no_layer": 0.193}, "r2SCAN": {"vacuum_step_hafnia_less_silica_eV": -1.731, "slab_gap_eV": 3.872, "highest_filled_state_shares": {"Si": 0.0, "O": 0.95, "Hf": 0.02, "Ga": 0.02, "Te": 0.0}, "lowest_empty_state_shares": {"Si": 0.01, "O": 0.39, "Hf": 0.6, "Ga": 0.0, "Te": 0.0}, "threshold_shift_V": 0.483, "largest_force_left_eV_per_angstrom": 0.262, "dopants": {"Ga": {"effective_coordination_number": 3.8, "oxygen_bond_angstrom": 1.85, "share_of_its_oxygens_on_Si": 0.38, "share_of_its_oxygens_on_Hf": 0.48}, "Te": {"effective_coordination_number": 2.94, "oxygen_bond_angstrom": 1.904, "share_of_its_oxygens_on_Si": 0.67, "share_of_its_oxygens_on_Hf": 0.0}}, "Si_O_Si_bridges": 36, "oxygens_on_one_Si": 24, "O_O_bonds": 0}, "structure_from_the_learned_potentials": {"cell_angstrom": [10.5, 10.5, 29.0], "elements": "Si O O O O O O Si O Si O O Si O Si Si O O O O O O O Si O Si Si Si O Si O O Si O Si O O O Si Si O O O O O O Si Si O O O O O O Si Si O O O O O Si Si O O O O Si O Si O Si Hf O O Hf O O Hf Hf Hf O O Hf O O Hf O O O O O O Hf Hf O O Hf O O O O O O O O Hf O O Hf O O Hf Hf O O Hf O O O O O O Hf O Hf O O O Hf O O O Hf Hf Hf Hf O O O O O Hf Hf O O O O Ga O O O O Te O Te Ga Ga O Ga Ga O Ga O O", "tags": "111010101010111010011001010101100011111010010110000111001101001101000001211112221112221121212212111211121112221221221211222121111212212121212222111111111111111111111", "positions_angstrom": [[0.335, 7.832, 15.992], [3.108, 9.884, 10.535], [3.497, 9.872, 14.628], [4.388, 4.452, 6.179], [1.652, 9.44, 12.645], [7.135, 4.186, 6.112], [0.49, 3.084, 12.415], [8.097, 5.47, 6.488], [7.184, 0.342, 16.261], [2.338, 1.19, 5.923], [6.56, 1.664, 9.842], [5.652, 2.505, 7.556], [5.596, 6.26, 9.089], [7.034, 6.506, 9.982], [0.241, 6.116, 20.071], [0.326, 8.301, 8.548], [9.965, 0.294, 11.021], [5.387, 7.601, 8.157], [7.51, 8.94, 7.09], [7.309, 1.718, 12.281], [2.725, 7.348, 11.614], [2.685, 3.723, 7.891], [7.8, 0.941, 7.681], [1.93, 9.96, 14.198], [9.202, 10.196, 5.535], [7.33, 2.652, 10.92], [0.176, 9.542, 5.866], [3.693, 6.037, 11.542], [9.549, 5.746, 5.787], [3.644, 0.869, 10.88], [6.392, 0.013, 13.883], [5.148, 8.707, 5.895], [6.307, 1.23, 8.328], [0.181, 9.492, 7.48], [2.132, 8.804, 11.212], [5.023, 6.217, 12.453], [9.235, 7.85, 9.031], [4.306, 6.051, 10.006], [8.62, 6.375, 9.303], [5.132, 10.328, 6.151], [9.494, 5.76, 10.552], [1.743, 5.409, 5.951], [5.978, 4.854, 8.393], [1.304, 3.507, 15.29], [0.517, 6.892, 7.758], [3.573, 1.782, 9.538], [5.225, 6.211, 16.383], [0.481, 6.482, 6.184], [0.49, 7.967, 5.398], [2.345, 2.781, 5.466], [3.814, 0.568, 5.606], [7.498, 9.732, 11.604], [1.142, 8.491, 9.914], [9.655, 4.425, 16.891], [2.765, 4.144, 6.321], [6.256, 7.944, 6.826], [8.823, 2.979, 10.515], [5.404, 5.036, 15.3], [8.501, 5.274, 8.063], [5.05, 0.522, 11.609], [6.557, 0.323, 5.488], [7.849, 10.387, 6.419], [6.482, 0.306, 12.288], [4.779, 1.986, 15.358], [1.267, 0.123, 5.294], [1.019, 2.519, 9.578], [5.297, 0.058, 7.777], [2.272, 2.344, 8.637], [1.971, 1.234, 7.507], [5.749, 4.013, 7.002], [7.004, 6.656, 6.208], [9.11, 9.863, 12.008], [9.938, 2.165, 23.271], [1.841, 1.944, 17.718], [0.975, 9.066, 15.17], [5.905, 5.707, 19.574], [9.21, 10.39, 13.522], [3.54, 3.914, 23.698], [2.098, 7.412, 22.176], [4.689, 5.662, 23.264], [3.237, 3.815, 18.444], [7.3, 9.256, 18.235], [4.723, 5.388, 17.797], [9.936, 5.664, 23.28], [5.938, 5.663, 21.679], [5.98, 0.412, 23.645], [5.88, 2.247, 19.587], [2.793, 4.718, 11.894], [8.789, 7.415, 23.706], [7.576, 2.938, 14.761], [8.792, 0.421, 23.706], [1.671, 0.458, 19.998], [8.79, 3.913, 23.701], [4.687, 9.16, 23.27], [2.987, 7.151, 17.957], [0.688, 9.158, 21.694], [2.708, 1.617, 11.969], [3.275, 0.502, 18.477], [8.036, 6.12, 12.89], [0.731, 3.916, 23.644], [7.006, 7.469, 20.053], [9.62, 1.284, 16.28], [9.612, 2.09, 19.015], [3.216, 9.161, 21.882], [4.64, 4.04, 19.88], [9.892, 9.931, 18.49], [5.137, 0.082, 15.538], [8.467, 2.166, 21.882], [0.732, 0.414, 23.644], [7.353, 7.414, 22.172], [7.542, 5.588, 18.362], [3.54, 7.412, 23.696], [9.939, 9.164, 23.281], [8.696, 3.877, 18.457], [8.466, 9.166, 21.895], [3.212, 5.663, 21.881], [0.734, 8.986, 19.42], [0.695, 2.163, 21.688], [7.168, 3.891, 20.119], [7.166, 0.551, 19.947], [0.686, 5.667, 21.692], [3.219, 2.161, 21.887], [5.981, 3.919, 23.644], [8.336, 0.616, 18.028], [3.541, 0.41, 23.7], [5.766, 9.2, 19.525], [4.594, 0.411, 19.961], [7.224, 2.427, 18.013], [1.498, 1.02, 14.49], [7.354, 0.416, 22.178], [4.593, 7.476, 19.29], [8.465, 5.666, 21.891], [5.98, 7.409, 23.64], [8.103, 7.487, 17.864], [7.351, 3.916, 22.172], [8.246, 1.094, 14.781], [4.687, 2.163, 23.277], [1.698, 6.971, 19.957], [5.941, 2.169, 21.694], [2.094, 5.264, 17.558], [0.73, 7.415, 23.654], [5.941, 9.159, 21.687], [2.102, 3.912, 22.172], [2.104, 0.412, 22.173], [6.506, 7.139, 16.667], [1.029, 7.733, 17.471], [9.261, 7.947, 16.344], [0.614, 6.457, 15.172], [6.605, 5.605, 11.876], [2.597, 9.105, 18.6], [4.742, 10.032, 17.458], [10.167, 4.743, 19.572], [1.997, 3.54, 19.978], [9.782, 6.438, 12.316], [4.413, 2.227, 18.116], [2.222, 3.117, 13.096], [5.946, 3.345, 15.268], [0.735, 4.964, 16.221], [9.63, 8.269, 11.94], [10.361, 2.092, 10.875], [0.778, 2.118, 19.7], [3.932, 7.194, 16.231], [0.865, 1.884, 16.045], [6.44, 3.953, 11.229], [9.78, 7.357, 19.622]]}, "structure_after_r2SCAN": {"cell_angstrom": [10.5, 10.5, 29.0], "elements": "Si O O O O O O Si O Si O O Si O Si Si O O O O O O O Si O Si Si Si O Si O O Si O Si O O O Si Si O O O O O O Si Si O O O O O O Si Si O O O O O Si Si O O O O Si O Si O Si Hf O O Hf O O Hf Hf Hf O O Hf O O Hf O O O O O O Hf Hf O O Hf O O O O O O O O Hf O O Hf O O Hf Hf O O Hf O O O O O O Hf O Hf O O O Hf O O O Hf Hf Hf Hf O O O O O Hf Hf O O O O Ga O O O O Te O Te Ga Ga O Ga Ga O Ga O O", "tags": "111010101010111010011001010101100011111010010110000111001101001101000001211112221112221121212212111211121112221221221211222121111212212121212222111111111111111111111", "positions_angstrom": [[-0.196, 8.002, 15.655], [2.744, 10.125, 10.46], [3.184, 9.808, 14.528], [4.388, 4.452, 6.179], [1.446, 9.49, 12.56], [7.135, 4.186, 6.112], [0.669, 2.994, 12.227], [8.097, 5.47, 6.488], [6.878, 0.394, 15.921], [2.338, 1.19, 5.923], [6.557, 1.698, 9.826], [5.652, 2.505, 7.556], [5.612, 6.264, 9.098], [7.041, 6.495, 9.983], [-0.275, 6.294, 19.643], [0.326, 8.301, 8.548], [9.98, 0.176, 10.843], [5.387, 7.601, 8.157], [7.51, 8.94, 7.09], [7.07, 1.535, 12.247], [2.868, 7.538, 11.632], [2.685, 3.723, 7.891], [7.8, 0.941, 7.681], [1.653, 10.04, 14.086], [9.202, 10.196, 5.535], [7.263, 2.609, 10.988], [0.176, 9.542, 5.866], [3.754, 6.168, 11.569], [9.549, 5.746, 5.787], [3.665, 0.897, 10.803], [6.147, -0.292, 13.606], [5.148, 8.707, 5.895], [6.307, 1.23, 8.328], [0.181, 9.492, 7.48], [2.049, 8.87, 11.18], [5.099, 6.317, 12.462], [9.23, 7.855, 9.027], [4.33, 6.077, 10.029], [8.62, 6.375, 9.302], [5.132, 10.328, 6.151], [9.484, 5.727, 10.52], [1.743, 5.409, 5.951], [5.978, 4.854, 8.393], [0.855, 3.685, 14.988], [0.517, 6.892, 7.758], [3.592, 1.865, 9.514], [4.727, 6.235, 15.998], [0.481, 6.482, 6.184], [0.49, 7.967, 5.398], [2.345, 2.781, 5.466], [3.814, 0.568, 5.606], [7.522, 9.607, 11.37], [1.138, 8.36, 9.914], [9.066, 4.799, 16.468], [2.765, 4.144, 6.321], [6.256, 7.944, 6.826], [8.797, 2.894, 10.751], [5.062, 4.889, 15.19], [8.501, 5.274, 8.063], [5.048, 0.124, 11.176], [6.557, 0.323, 5.488], [7.849, 10.387, 6.419], [6.383, 0.038, 12.041], [4.594, 1.856, 15.114], [1.267, 0.123, 5.294], [0.988, 2.497, 9.533], [5.297, 0.058, 7.777], [2.272, 2.344, 8.637], [1.971, 1.234, 7.507], [5.749, 4.013, 7.002], [7.004, 6.656, 6.208], [9.104, 9.78, 11.853], [9.395, 2.32, 22.838], [1.334, 2.153, 17.417], [0.592, 9.25, 15.027], [5.332, 5.874, 19.17], [9.104, 10.452, 13.308], [2.998, 4.068, 23.265], [1.555, 7.567, 21.743], [4.146, 5.816, 22.831], [2.68, 3.956, 18.048], [6.92, 9.363, 17.908], [4.136, 5.56, 17.463], [9.394, 5.819, 22.847], [5.395, 5.818, 21.246], [5.437, 0.566, 23.212], [5.337, 2.424, 19.152], [2.803, 4.883, 11.944], [8.246, 7.57, 23.274], [7.268, 2.986, 14.488], [8.249, 0.576, 23.273], [1.187, 0.601, 19.57], [8.247, 4.067, 23.268], [4.144, 9.314, 22.837], [2.483, 7.294, 17.494], [0.145, 9.312, 21.262], [3.218, 1.769, 12.103], [2.802, 0.638, 18.071], [8.117, 6.048, 12.903], [0.188, 4.07, 23.211], [6.457, 7.589, 19.628], [9.232, 1.439, 15.919], [9.067, 2.306, 18.595], [2.673, 9.316, 21.449], [4.096, 4.156, 19.489], [9.461, 10.15, 18.076], [4.899, -0.028, 15.249], [7.925, 2.32, 21.449], [0.189, 0.569, 23.211], [6.811, 7.569, 21.74], [6.928, 5.72, 17.922], [2.997, 7.567, 23.264], [9.396, 9.318, 22.848], [8.16, 4.09, 18.007], [7.924, 9.321, 21.462], [2.669, 5.817, 21.448], [0.245, 9.135, 18.983], [0.152, 2.318, 21.256], [6.648, 4.021, 19.671], [6.647, 0.772, 19.466], [0.143, 5.822, 21.26], [2.676, 2.316, 21.455], [5.438, 4.074, 23.212], [7.891, 0.766, 17.651], [2.998, 0.565, 23.268], [5.275, 9.353, 19.076], [4.052, 0.579, 19.576], [6.625, 2.683, 17.415], [1.351, 1.125, 14.351], [6.812, 0.57, 21.745], [4.044, 7.656, 18.869], [7.923, 5.82, 21.458], [5.437, 7.564, 23.207], [7.57, 7.588, 17.401], [6.808, 4.07, 21.74], [7.904, 1.145, 14.392], [4.144, 2.317, 22.844], [1.196, 7.131, 19.541], [5.398, 2.324, 21.261], [1.558, 5.41, 17.171], [0.188, 7.569, 23.221], [5.398, 9.313, 21.254], [1.56, 4.067, 21.739], [1.561, 0.566, 21.741], [5.926, 7.303, 16.249], [0.43, 7.75, 17.144], [8.724, 8.158, 15.912], [0.102, 6.66, 14.765], [6.649, 5.574, 11.939], [2.042, 9.277, 18.005], [4.403, 10.102, 17.224], [9.619, 4.944, 19.12], [1.435, 3.732, 19.583], [9.846, 6.367, 12.295], [3.889, 2.382, 17.684], [2.309, 3.217, 13.024], [5.774, 3.219, 15.452], [0.215, 5.146, 15.84], [9.628, 8.199, 11.956], [10.356, 1.984, 10.811], [0.265, 2.271, 19.246], [3.398, 7.154, 15.74], [0.446, 2.041, 15.689], [6.41, 3.927, 11.302], [9.259, 7.547, 19.255]]}, "run_times": ["melt and quench of 2 cells with the learned potential PET-MAD, 64 runs (165 atoms): 2,039 to 6,008 s each on 4 vCPUs (AMD EPYC, Intel Xeon).", "r²SCAN relaxation, 128 runs (165 atoms): 120 to 684 s each on 16 vCPUs (AMD EPYC, Intel Xeon).", "HSE06 single point, 4 runs (165 atoms): 611 to 783 s each on 16 vCPUs (AMD EPYC)."]}